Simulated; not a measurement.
{"formula": "Y3Pd12Al", "space_group": "P4/mmm", "property": "Bader charges", "method": {"name": "r²SCAN, with Bader's analysis of the density", "program": "our DFT code", "known_error": "In our tests on over 100 crystals, our DFT code's and VASP's mean charges of an element differed by 0.01 e in the median, and by about 0.3 e at most, in perchlorates, where our DFT code's match a calculation with all the electrons."}, "notes": ["Sites are numbered by element in the order of the structure's list, and are given only where an element's atoms differ by 0.05 e or more.", "A Bader charge is not an oxidation state: in a salt it's usually smaller, and in an alloy it also counts how the atoms share the space.", "Our own script averages the atoms' charges, and gives any maximum of the density on a bond between two like atoms of a non-metal or metalloid to those atoms.", "Electrons between the atoms, as in an electride, count as an atom's unless the density has a maximum there."], "values": {"mean_charges_e": {"Y": 1.73, "Pd": -0.57, "Al": 1.68}, "charges_of_unlike_sites_e": {"Pd1": -0.58, "Pd2": -0.35, "Pd3": -0.59, "Pd4": -0.57, "Pd5": -0.62}, "mean_basin_volumes_Å3": {"Y": 13.2, "Pd": 18.1, "Al": 7.6}}, "structure": {"cell": {"a": 4.072, "c": 15.936}, "sites": [["Y", "1a", 0, 0, 0], ["Y", "2g", 0, 0, 0.2586], ["Pd", "1c", 0.5, 0.5, 0], ["Pd", "1d", 0.5, 0.5, 0.5], ["Pd", "2h", 0.5, 0.5, 0.2584], ["Pd", "4i", 0, 0.5, 0.1291], ["Pd", "4i", 0, 0.5, 0.3892], ["Al", "1b", 0, 0, 0.5]], "relaxed_in": "r²SCAN", "starting_structure": "a calculated one from the Alexandria database"}, "ground_state": {"method": "r²SCAN", "program": "our DFT code", "energy_above_hull_meV_per_atom": 19, "magnetic_order": "none"}, "run_times": {"this_property": ["Our DFT code, r²SCAN single point with Bader charges (16 atoms, 768 k-points): 36 s on 16 vCPUs (Intel Xeon)."]}}